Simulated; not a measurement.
{"material": "amorphous SiO₂/largely crystalline HfO₂ with an oxide layer of 75% Mo and 25% Ba", "family": "dipole layers between amorphous silica and largely crystalline hafnia", "design": {"dopant": "Mo", "codopant": "Ba", "share": 25}, "added_cations_1e14_per_cm2": {"Ba": 1.81, "Mo": 5.44}, "method": "Learned potentials made this structure. NEP89 quenched the two films, and PET-MAD relaxed them, and then, with every mass set to 25 u, melted the middle of the stack at 5000 K, held it at 3200 K for 4.5 ps, cooled it to 1400 K in 9 ps and then to 100 K, and relaxed it. r²SCAN at 500 eV (PAW, Γ point, dipole correction) then relaxed it for up to 12 steps, towards 0.12 eV/Å. Atoms tagged 0 stayed where the potentials put them, and those tagged 2 moved as one body. The undoped stacks' and crystalline oxides' values were calculated beforehand in the DFT code, with the same PAW files. A threshold shift is the vacuum step of a blank, which is the same stack with a layer of HfO₂, less this stack's.", "check_against_measurements": "This method missed its check: for six elements, differences between mean shifts were 0.32 V off, where 0.25 was allowed and predicting no change gives 0.44. That supports a large change's direction, and not its size. The other quantities are unchecked. No measured shift was compared for Ba. No measured shift was compared for Mo.", "limits": "There is no silicon channel, gate metal or fixed charge, and the layer was put at the interface by hand. The potentials have no explicit long-range electrostatics. PET-MAD's energies favour large dipoles more than r²SCAN's do, so it probably exaggerates differences between layers. The slab's free faces can set its gap. The melt's height is fixed by an assumed volume for each oxide, which the added thickness mostly repeats.", "note": "This is one small glass. Its step scatters from glass to glass by 0.6 to 1.2 V, depending on the layer, so only the mean of many is a prediction. A state's shares are as the DFT code divides it among the atoms, and another division would give other shares.", "zero_of_the_shifts": "The blank only adds HfO₂ to HfO₂, which should shift nothing, yet its vacuum step lies 0.26 ± 0.05 V from that of the stack with no layer, for an unknown cause. So the zero of these shifts is unsure by about that much, and those from the blank were mostly more negative than the measured ones.", "threshold_shift_of_all_cells_V": {"mean": -0.727, "standard_error": 0.089, "cells": 125, "mean_from_the_stack_with_no_layer": -0.458}, "r2SCAN": {"vacuum_step_hafnia_less_silica_eV": -0.13, "slab_gap_eV": 2.567, "highest_filled_state_shares": {"O": 0.95, "Si": 0.0, "Hf": 0.05, "Mo": 0.0, "Ba": 0.0}, "lowest_empty_state_shares": {"O": 0.38, "Si": 0.0, "Hf": 0.02, "Mo": 0.59, "Ba": 0.0}, "threshold_shift_V": -1.454, "largest_force_left_eV_per_angstrom": 0.114, "dopants": {"Ba": {"effective_coordination_number": 6.19, "oxygen_bond_angstrom": 2.734, "share_of_its_oxygens_on_Si": 0.33, "share_of_its_oxygens_on_Hf": 0.25}, "Mo": {"effective_coordination_number": 3.92, "oxygen_bond_angstrom": 1.782, "share_of_its_oxygens_on_Si": 0.21, "share_of_its_oxygens_on_Hf": 0.33}}, "Si_O_Si_bridges": 45, "oxygens_on_one_Si": 6, "O_O_bonds": 0}, "structure_from_the_learned_potentials": {"cell_angstrom": [10.5, 10.5, 31.0], "elements": "O O Si O O O O Si O O O Si O O O Si O Si Si O O O O O O O Si O Si Si O O O Si O O Si O Si O Si O O O O Si O O Si O Si O O O O Si O O Si O O Si Si O O Si Si O Si Si O O O Hf O Hf O Hf Hf Hf Hf Hf O O O O O Hf O O O O O O O Hf O Hf O Hf O Hf O O Hf O Hf O Hf O O O Hf O O O O Hf O O O O O Hf O Hf Hf O O O Hf O Hf O O O O Hf O Hf O O O O O Mo O Mo Mo O O O O O O Ba O Ba Mo O O O Mo O O O O O Mo O O O", "tags": "0111011001111001111101001101100101010000011001100000110001111011000011011112221212222212111212112221222111221211112221221212112112111111222221211111111111111111111111111111", "positions_angstrom": [[8.967, 6.445, 8.527], [10.28, 10.292, 13.339], [2.371, 2.845, 11.935], [5.1, 6.573, 10.221], [9.405, 0.626, 8.413], [7.647, 5.325, 12.395], [9.384, 4.747, 10.631], [9.169, 3.607, 6.658], [5.308, 5.463, 5.699], [4.628, 5.359, 12.678], [8.917, 7.538, 13.147], [7.751, 6.999, 12.236], [3.6, 7.687, 11.997], [7.286, 8.563, 8.29], [1.901, 3.538, 7.94], [0.87, 0.255, 12.234], [8.346, 0.297, 10.803], [2.032, 4.352, 9.318], [9.575, 10.394, 9.83], [2.826, 9.428, 10.012], [4.008, 9.13, 7.779], [3.612, 4.708, 9.469], [6.119, 5.39, 8.132], [0.86, 5.498, 9.2], [4.543, 10.179, 11.746], [7.802, 0.566, 13.387], [3.455, 10.267, 8.775], [8.43, 2.714, 12.04], [3.279, 9.19, 11.549], [6.698, 5.622, 6.58], [3.082, 10.198, 5.617], [0.386, 0.288, 10.698], [2.336, 0.606, 7.951], [9.105, 0.342, 14.333], [7.866, 4.524, 6.232], [1.393, 1.728, 12.605], [9.377, 0.523, 6.786], [7.292, 7.122, 6.224], [1.704, 3.716, 6.337], [3.676, 7.601, 5.484], [1.979, 0.696, 6.356], [1.996, 9.605, 12.463], [6.194, 7.438, 12.514], [3.804, 6.419, 7.664], [4.608, 0.813, 9.298], [3.729, 4.778, 13.912], [6.222, 1.602, 11.386], [8.884, 2.026, 6.333], [8.414, 7.812, 9.201], [9.402, 3.874, 8.243], [4.685, 5.792, 8.855], [0.396, 0.261, 6.208], [1.651, 3.497, 10.647], [2.63, 3.866, 13.14], [2.661, 4.949, 5.774], [9.754, 5.168, 9.148], [0.123, 4.007, 5.975], [10.038, 4.383, 13.139], [7.698, 1.272, 11.91], [3.02, 5.958, 14.734], [7.882, 7.375, 10.647], [7.172, 8.71, 6.656], [8.802, 4.286, 12.025], [3.722, 2.151, 11.421], [8.358, 9.813, 6.287], [4.127, 9.036, 6.163], [3.829, 6.07, 6.081], [2.122, 2.226, 5.78], [4.916, 6.723, 11.846], [4.792, 1.065, 10.925], [5.762, 9.239, 5.99], [9.65, 8.826, 9.47], [0.409, 1.649, 21.666], [7.288, 3.247, 20.279], [8.84, 4.488, 15.697], [3.832, 9.402, 23.982], [0.33, 5.521, 25.461], [2.079, 1.565, 25.085], [4.031, 8.577, 19.784], [7.327, 4.158, 23.992], [5.481, 5.906, 21.337], [2.08, 6.818, 25.09], [9.07, 5.568, 23.51], [7.332, 7.966, 25.516], [9.068, 0.317, 23.498], [0.33, 7.964, 25.512], [7.675, 0.652, 17.63], [0.329, 4.155, 23.987], [7.341, 1.754, 21.725], [3.83, 1.722, 21.645], [9.096, 2.229, 19.973], [5.582, 8.288, 23.701], [7.299, 4.44, 21.906], [2.079, 5.567, 23.506], [7.325, 8.7, 17.999], [0.225, 8.458, 20.095], [7.327, 2.713, 25.514], [7.329, 9.404, 23.982], [9.076, 3.042, 23.698], [8.981, 5.884, 21.363], [9.079, 8.288, 23.698], [0.328, 9.403, 23.983], [7.324, 0.271, 25.456], [2.742, 5.235, 17.144], [7.309, 8.493, 20.231], [8.979, 7.36, 19.86], [9.075, 1.567, 25.084], [5.578, 3.041, 23.7], [2.139, 0.446, 21.353], [5.581, 5.57, 23.508], [0.264, 9.67, 21.781], [3.932, 3.028, 17.926], [0.475, 3.04, 20.152], [9.567, 1.831, 14.831], [3.831, 0.268, 25.455], [2.081, 3.038, 23.695], [0.33, 2.711, 25.507], [9.098, 0.702, 21.424], [5.577, 0.318, 23.496], [3.83, 7.962, 25.512], [7.266, 6.985, 21.69], [2.08, 8.288, 23.698], [5.552, 4.52, 19.921], [5.581, 6.817, 25.094], [7.432, 9.72, 21.852], [3.878, 3.14, 20.158], [5.577, 1.564, 25.085], [9.09, 9.971, 19.739], [3.798, 4.473, 21.845], [0.321, 0.27, 25.454], [5.591, 0.656, 21.43], [5.473, 1.303, 16.39], [1.995, 5.797, 21.362], [3.034, 8.353, 15.638], [1.19, 6.653, 19.371], [0.268, 4.403, 21.7], [7.326, 5.521, 25.472], [9.078, 6.818, 25.094], [3.826, 2.71, 25.514], [3.83, 4.154, 23.989], [2.077, 0.315, 23.502], [5.63, 2.032, 19.867], [3.829, 5.52, 25.464], [3.618, 6.988, 21.125], [0.236, 6.349, 16.813], [6.19, 9.926, 17.146], [2.128, 1.881, 19.843], [1.183, 5.453, 17.974], [5.078, 2.994, 16.613], [4.563, 3.806, 14.977], [10.437, 1.051, 17.717], [2.091, 9.413, 19.905], [0.329, 6.999, 21.616], [9.17, 9.926, 15.665], [10.347, 8.816, 17.949], [7.767, 6.099, 17.565], [5.695, 9.815, 19.96], [0.573, 7.677, 14.351], [3.653, 6.955, 16.433], [4.588, 9.578, 17.777], [6.271, 9.378, 15.563], [5.359, 6.716, 16.274], [10.012, 3.603, 14.827], [6.505, 3.729, 17.234], [0.239, 3.972, 18.224], [3.416, 7.414, 18.166], [2.186, 4.432, 19.845], [3.876, 9.679, 21.769], [9.347, 10.277, 17.634], [1.014, 3.856, 15.541], [5.716, 7.289, 19.77], [8.567, 4.785, 19.739]]}, "structure_after_r2SCAN": {"cell_angstrom": [10.5, 10.5, 31.0], "elements": "O O Si O O O O Si O O O Si O O O Si O Si Si O O O O O O O Si O Si Si O O O Si O O Si O Si O Si O O O O Si O O Si O Si O O O O Si O O Si O O Si Si O O Si Si O Si Si O O O Hf O Hf O Hf Hf Hf Hf Hf O O O O O Hf O O O O O O O Hf O Hf O Hf O Hf O O Hf O Hf O Hf O O O Hf O O O O Hf O O O O O Hf O Hf Hf O O O Hf O Hf O O O O Hf O Hf O O O O O Mo O Mo Mo O O O O O O Ba O Ba Mo O O O Mo O O O O O Mo O O O", "tags": "0111011001111001111101001101100101010000011001100000110001111011000011011112221212222212111212112221222111221211112221221212112112111111222221211111111111111111111111111111", "positions_angstrom": [[8.967, 6.445, 8.527], [10.104, 10.358, 13.285], [2.274, 2.892, 11.962], [5.018, 6.666, 10.17], [9.405, 0.626, 8.413], [7.483, 5.361, 12.308], [9.358, 4.849, 10.639], [9.169, 3.607, 6.658], [5.308, 5.463, 5.699], [4.459, 5.445, 12.557], [8.708, 7.594, 13.134], [7.592, 7.037, 12.189], [3.468, 7.775, 11.951], [7.286, 8.563, 8.29], [1.901, 3.538, 7.94], [0.744, 0.352, 12.251], [8.215, 0.357, 10.703], [2.031, 4.356, 9.319], [9.507, 10.422, 9.838], [2.768, 9.49, 10.01], [4.008, 9.13, 7.779], [3.618, 4.697, 9.463], [6.119, 5.39, 8.132], [0.86, 5.498, 9.2], [4.483, 10.248, 11.76], [7.6, 0.654, 13.23], [3.455, 10.267, 8.775], [8.364, 2.788, 11.903], [3.192, 9.298, 11.562], [6.698, 5.622, 6.58], [3.082, 10.198, 5.617], [0.288, 0.373, 10.708], [2.336, 0.606, 7.951], [8.876, 0.452, 14.201], [7.866, 4.524, 6.232], [1.25, 1.823, 12.626], [9.377, 0.523, 6.786], [7.292, 7.122, 6.224], [1.704, 3.716, 6.337], [3.676, 7.601, 5.484], [1.979, 0.696, 6.356], [1.902, 9.731, 12.451], [6.054, 7.516, 12.461], [3.804, 6.419, 7.664], [4.608, 0.813, 9.298], [3.557, 4.984, 13.834], [6.117, 1.764, 11.279], [8.884, 2.026, 6.333], [8.414, 7.812, 9.201], [9.402, 3.874, 8.243], [4.685, 5.792, 8.855], [0.396, 0.261, 6.208], [1.6, 3.541, 10.648], [2.54, 3.913, 13.16], [2.661, 4.949, 5.774], [9.754, 5.168, 9.148], [0.123, 4.007, 5.975], [9.869, 4.498, 13.14], [7.581, 1.378, 11.78], [2.779, 6.193, 14.52], [7.79, 7.388, 10.607], [7.172, 8.71, 6.656], [8.691, 4.364, 11.988], [3.588, 2.153, 11.416], [8.358, 9.813, 6.287], [4.127, 9.036, 6.163], [3.829, 6.07, 6.081], [2.122, 2.226, 5.78], [4.779, 6.82, 11.782], [4.708, 1.126, 10.916], [5.762, 9.239, 5.99], [9.622, 8.839, 9.532], [-0.201, 2.183, 21.393], [6.676, 3.778, 19.929], [8.538, 4.566, 15.648], [3.219, 9.934, 23.703], [-0.282, 6.053, 25.183], [1.466, 2.098, 24.806], [3.438, 9.094, 19.536], [6.715, 4.69, 23.713], [4.878, 6.415, 21.084], [1.468, 7.35, 24.811], [8.458, 6.101, 23.231], [6.72, 8.498, 25.238], [8.455, 0.85, 23.22], [-0.283, 8.496, 25.234], [7.172, 1.022, 17.332], [-0.283, 4.687, 23.708], [6.736, 2.294, 21.398], [3.221, 2.234, 21.393], [8.507, 2.736, 19.665], [4.97, 8.82, 23.422], [6.69, 4.962, 21.602], [1.466, 6.1, 23.228], [6.737, 9.073, 17.771], [-0.353, 8.958, 19.874], [6.715, 3.245, 25.236], [6.717, 9.936, 23.703], [8.464, 3.574, 23.419], [8.377, 6.394, 21.104], [8.466, 8.82, 23.419], [-0.284, 9.935, 23.705], [6.712, 0.803, 25.177], [2.281, 5.65, 16.91], [6.704, 8.978, 19.982], [8.396, 7.875, 19.637], [8.463, 2.1, 24.805], [4.965, 3.574, 23.422], [1.529, 0.973, 21.079], [4.968, 6.102, 23.23], [-0.336, 10.209, 21.519], [3.425, 3.533, 17.697], [-0.139, 3.561, 19.887], [9.358, 1.954, 14.625], [3.219, 0.8, 25.176], [1.469, 3.571, 23.416], [-0.283, 3.244, 25.229], [8.483, 1.238, 21.148], [4.964, 0.851, 23.218], [3.218, 8.495, 25.234], [6.666, 7.504, 21.438], [1.467, 8.821, 23.419], [4.911, 5.039, 19.671], [4.969, 7.349, 24.816], [6.822, 10.256, 21.569], [3.271, 3.654, 19.931], [4.965, 2.096, 24.806], [8.506, 10.473, 19.475], [3.179, 4.995, 21.585], [-0.291, 0.803, 25.176], [4.998, 1.17, 21.145], [4.966, 1.697, 16.303], [1.398, 6.319, 21.11], [2.668, 8.619, 15.354], [0.601, 7.164, 19.126], [-0.338, 4.928, 21.418], [6.714, 6.054, 25.193], [8.466, 7.351, 24.815], [3.214, 3.243, 25.236], [3.217, 4.687, 23.71], [1.464, 0.848, 23.223], [4.999, 2.536, 19.59], [3.217, 6.053, 25.185], [3.0, 7.511, 20.875], [-0.159, 6.804, 16.501], [5.644, 10.298, 16.905], [1.518, 2.406, 19.571], [0.728, 5.955, 17.757], [4.766, 3.399, 16.619], [4.484, 4.214, 14.96], [9.937, 1.486, 17.438], [1.498, 9.935, 19.641], [-0.255, 7.52, 21.386], [8.731, 10.121, 15.546], [9.835, 9.241, 17.771], [7.52, 6.564, 17.233], [5.115, 10.342, 19.648], [0.493, 7.677, 14.024], [3.269, 7.292, 16.274], [4.016, 9.955, 17.476], [5.728, 9.803, 15.303], [4.981, 7.065, 16.198], [9.774, 3.719, 14.83], [6.176, 4.03, 17.426], [-0.338, 4.558, 17.989], [2.87, 7.82, 17.946], [1.612, 4.957, 19.562], [3.29, 10.2, 21.477], [8.847, 10.706, 17.445], [0.764, 3.962, 15.565], [5.093, 7.813, 19.558], [7.982, 5.313, 19.463]]}, "run_times": ["melt and quench of 2 cells with the learned potential PET-MAD, 64 runs (172 atoms): 2,215 to 5,011 s each on 4 vCPUs (AMD EPYC, Intel Xeon).", "r²SCAN relaxation, 128 runs (172 atoms): 112 to 2,247 s each on 16 vCPUs (AMD EPYC, Intel Xeon).", "HSE06 single point, 4 runs (172 atoms): 556 to 752 s each on 16 vCPUs (AMD EPYC, Intel Xeon)."]}